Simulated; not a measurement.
{"formula": "Pd6PtZn", "space_group": "Fm-3m", "property": "orbital make-up of the electronic states", "method": {"name": "r²SCAN, with Löwdin's projections of the states", "program": "our DFT code", "known_error": "In our tests on 61 crystals, our DFT code and VASP agreed within 0.05 eV on a centre and 1 point on a share nine times in ten, but another choice of orbitals often changes a share by 10 to 60% of itself, and typically moves a centre by 0.1 eV, or by 0.3 for an early metal's d and 0.7 for a metal's p."}, "notes": ["Our DFT code projects the states on free atoms' orbitals, made orthogonal by Löwdin's method, and our own script averages over energy, so counts and shares are approximate.", "A shell's centre is the mean energy of the middle 80% of its filled states, over all its element's atoms, and its marks are the means around their 10% and 90% points. Its count includes its share of the bonds, so a formally empty shell has one too.", "In our tests against measurement (in arXiv:1505.05245 and arXiv:2007.11150), r²SCAN put the d states of Zn and Cd 1.6 to 3.2 eV too high.", "Energies are from the Fermi level, and states are counted down to −12 eV, or −17 for Zn 3d. A shell may have gaps between its marks, so its centre is a mean and needn't be a level. Weight in a distant band can pull a mark far out, and the centre too.", "Densities of states are of both spins, and are converged to about 5%, except beside narrow peaks and in dips. Those at the Fermi level are averaged over about 0.1 eV, so beside a steep edge they take in its tail.", "The rest of the states lies in shells that aren't named, such as most elements' outer s, or in no orbital, as between the atoms. Most metals' empty p shells aren't projected on, so their neighbours' counts and shares take in part of that weight.", "These states are calculated without spin–orbit coupling, which would split Pt 5d."], "structure": {"cell": {"a": 7.779}, "sites": [["Pd", "24d", 0, 0.25, 0.25], ["Pt", "4a", 0, 0, 0], ["Zn", "4b", 0.5, 0.5, 0.5]], "relaxed_in": "r²SCAN", "starting_structure": "a guess, made by putting other elements into another crystal's structure, and relaxing or resizing it with learned potentials"}, "values": {"filled_shells": {"Pd 4d": {"electrons_per_atom": 9.3, "centre_eV": -2.65, "lower_mark_eV": -4.8, "upper_mark_eV": -0.6}, "Pt 5d": {"electrons_per_atom": 8.9, "centre_eV": -3.13, "lower_mark_eV": -5.2, "upper_mark_eV": -0.6}, "Zn 3d": {"electrons_per_atom": 10.0, "centre_eV": -7.0, "lower_mark_eV": -7.1, "upper_mark_eV": -6.4}}, "states_at_the_fermi_level_per_eV_per_atom": 1.39, "mean_states_per_eV_per_atom_in_ranges_from_the_fermi_level": {"−1.5 to 0 eV": 1.55, "−0.3 to 0 eV": 1.52, "0 to 0.3 eV": 0.93, "0 to 1.5 eV": 0.4}, "shares_at_the_fermi_level_percent": {"Pd 4d": 79, "Pt 5d": 15, "the rest": 6}, "states_at_the_fermi_level_per_eV_per_atom_of_its_element": {"Pd 4d": 1.46, "Pt 5d": 1.7, "Zn 3d": 0.005}}, "ground_state": {"method": "r²SCAN", "program": "our DFT code", "energy_above_hull_meV_per_atom": 0, "magnetic_order": "none"}, "notes_on_the_results": {"notes": ["Within 1.5 eV of the Fermi level the density of states, per eV and atom and averaged over about 0.1 eV, is highest (2.37) at −1.45 eV. Within 1.5 eV of the Fermi level it is lowest (0.25) at +0.60 eV."]}, "run_times": {"this_property": ["Our DFT code, r²SCAN single point with density of states (8 atoms, 8×8×8 k-mesh, 15×15×15 k-mesh for the density of states): 22 s on 4 vCPUs (AMD EPYC)."]}}